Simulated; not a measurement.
{"formula": "BiFeO4", "space_group": "I4_1md", "property": "band gap and magnetic moments under pressure", "method": {"name": "r²SCAN+U (U = 2.5 eV on Fe), from cells of slightly less and more volume with the shape and atoms relaxed, at 0 K", "program": "dft", "known_error": "In our tests of r²SCAN on nine mostly stiff crystals without moments, the gap's dE/d ln V was on average 1.0 eV from the measured one and its dE/dP 7 meV per GPa, though a soft crystal's error per GPa can be many times that, and those tests say nothing of a magnet's slopes."}, "notes": ["The remaining notes are on the crystal's structure and ground state.", "The ground state's two gaps alone don't show whether spin–orbit coupling has inverted the bands.", "In our tests on oxides, the gap in r²SCAN with a U missed measured ones by 0.5 eV on average, and was about as often too wide as too narrow.", "r²SCAN+U can choose the wrong magnetic order, or give one to a crystal that really has none."], "caution": "Some of these results are doubtful; see the notes after them.", "values": {"gap_slope_with_pressure_meV_per_GPa": 10.5, "gap_slope_with_log_volume_eV": -1.74, "least_direct_gap_slope_with_log_volume_eV": -5.45, "log_moment_slope_with_log_volume": 0.09, "hydrostatic_bulk_modulus_GPa": 166}, "structure": {"cell": {"a": 6.758, "c": 6.381}, "sites": [["Bi", "4a", 0, 0, 0], ["Fe", "4a", 0, 0, 0.4835], ["O", "8b", 0, 0.3015, 0.5004], ["O", "8b", 0, 0.3111, 0.9858]], "relaxed_in": "r²SCAN+U (U = 2.5 eV on Fe)", "starting_structure": "a calculated one from the Open Quantum Materials Database"}, "ground_state": {"method": "r²SCAN+U", "program": "dft", "energy_above_hull_meV_per_atom": 43, "band_gap_eV": 0.21, "band_gap_with_spin_orbit_eV": 0.23, "magnetic_order": "antiferromagnetic"}, "notes_on_the_results": {"notes": ["With 1% less and more volume (steps of 0.01 in ln V), and the shape and atoms relaxed, in the same magnetic order, the pressure changes by +1.70 and −1.61 GPa, which is a bulk modulus of 166 GPa. Each 1% of volume changes a by 0.42% and c by 0.16%.", "The r²SCAN+U gap changes by +18 meV when squeezed and by −17 meV when stretched, so dE/d ln V is −1.74 eV and dE/dP is 10.5 meV per GPa.", "The least direct gap changes by +56 meV when squeezed and by −53 meV when stretched, so its dE/d ln V is −5.45 eV and its dE/dP is 32.9 meV per GPa.", "The integral of the spin density's size, which is 0.77 μB per atom, changes by −0.09% when squeezed and by +0.09% when stretched, so d ln m/d ln V is 0.09.", "Spin–orbit coupling may invert the bands, and these values, which leave it out, could then be far off."]}, "run_times": {"this_property": ["r²SCAN+U relaxation in a fixed cell, 5 runs (12 atoms, 256 k-points, spin-polarised): from 14 s (1 step) to 31 s (5 steps) on 16 vCPUs (AMD EPYC), summing to 1.7 min.", "r²SCAN+U single point with band energies, 3 runs (12 atoms, 256 k-points, bands at 136 k-points, spin-polarised): 18 to 23 s each on 16 vCPUs (AMD EPYC), summing to 63 s.", "Together these used 44 vCPU-minutes."]}}